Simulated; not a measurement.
{"series": "CF3C(O)O* → CF3CO* + O*, on the clean faces of conductors", "what_changes": "the face", "about": "These values are gathered from the members' own records, and the series may have further members that aren't given here. A pair of members is compared in the methods that have both. The methods disagree on it if two put it in opposite orders, each by more than any stated margin, and it's otherwise too close to tell if one is within that margin. Signs are counted likewise. A percentage is null where the mean size is within the margin. Agreement between methods doesn't show that they're right.", "quantities": [{"quantity": "the reaction's energy, in eV", "methods_and_checks": ["Plane-wave PAW DFT. rev-vdW-DF2 made the structures and vibrations, from starts that learned potentials proposed, and r²SCAN+rVV10, optB88-vdW and RPBE are single points on those structures. optB88-vdW is close kin to rev-vdW-DF2, so their agreement shows little, and RPBE has no dispersion, so it binds large fragments too weakly. A star marks what is adsorbed. Each fragment is alone in its cell on a clean face, where a film that grows is crowded and rough. Energies are electronic, with no zero-point energy unless they say so. Against 9 binding energies of H, O and small molecules on Ru, Rh and Ir, derived from measurements, the mean absolute error was 0.33 eV (29% of the mean size) in rev-vdW-DF2, 0.49 (43%) in r²SCAN+rVV10, 0.33 (29%) in optB88-vdW and 0.29 (25%) in RPBE. In rev-vdW-DF2, all of them were too strong. RPBE's error is mostly that of NH₃ and two alkanes, which it binds too weakly or not at all. In rev-vdW-DF2, 7 differences between them of over 0.2 eV (0.61 on average) were 25% off, and 100% had the right sign. So rev-vdW-DF2 missed our pass mark (0.2 eV and 25%, with differences under 50% off and 85% right in sign). Trends between faces are barely tested. No measured case had a halogen, a precursor or a large ligand, or was on Mo or a compound."], "members": [{"member": "Ir(100)", "rev-vdW-DF2": -0.17, "r²SCAN+rVV10": -0.27, "optB88-vdW": -0.13, "RPBE": 0.31}, {"member": "Ir(111)", "rev-vdW-DF2": 0.32, "r²SCAN+rVV10": 0.3, "optB88-vdW": 0.33, "RPBE": 0.57}, {"member": "Ir(211)", "rev-vdW-DF2": -0.18, "r²SCAN+rVV10": -0.2, "optB88-vdW": -0.18, "RPBE": -0.03}, {"member": "Rh(100)", "rev-vdW-DF2": -0.25, "r²SCAN+rVV10": -0.44, "optB88-vdW": -0.2, "RPBE": 0.33}, {"member": "Rh(211)", "rev-vdW-DF2": 0.24, "r²SCAN+rVV10": 0.2, "optB88-vdW": 0.27, "RPBE": 0.68}, {"member": "Ru(0001)", "rev-vdW-DF2": -0.43, "r²SCAN+rVV10": -0.51, "optB88-vdW": -0.39, "RPBE": 0.09}], "agreement": {"margin": 0.05, "all methods but RPBE": {"on_each_member's_sign": {"agree": 6, "disagree": 0}, "on_each_pair's_order": {"agree": 13, "disagree": 0, "too_close_to_tell": 2}}, "all methods": {"on_each_member's_sign": {"agree": 2, "disagree": 3, "too_close_to_tell": 1}, "on_each_pair's_order": {"agree": 10, "disagree": 4, "too_close_to_tell": 1}}, "r²SCAN+rVV10 against rev-vdW-DF2": {"on_each_member's_sign": {"agree": 6, "disagree": 0}, "on_each_pair's_order": {"agree": 14, "disagree": 0, "too_close_to_tell": 1}, "mean_difference": -0.075, "mean_absolute_difference_as_percent_of_the_mean_size": 28.3, "mean_absolute_difference_in_changes_between_members_as_percent_of_their_mean_size": 21.6}, "optB88-vdW against rev-vdW-DF2": {"on_each_member's_sign": {"agree": 6, "disagree": 0}, "on_each_pair's_order": {"agree": 13, "disagree": 0, "too_close_to_tell": 2}, "mean_difference": 0.0283, "mean_absolute_difference_as_percent_of_the_mean_size": 10.7, "mean_absolute_difference_in_changes_between_members_as_percent_of_their_mean_size": 6.7}, "RPBE against rev-vdW-DF2": {"on_each_member's_sign": {"agree": 2, "disagree": 3, "too_close_to_tell": 1}, "on_each_pair's_order": {"agree": 10, "disagree": 3, "too_close_to_tell": 2}, "mean_difference": 0.403, "mean_absolute_difference_as_percent_of_the_mean_size": 152.2, "mean_absolute_difference_in_changes_between_members_as_percent_of_their_mean_size": 57.4}}}, {"quantity": "the barrier, as the rise from the reactants to the highest of them, the top and the products, in eV", "methods_and_checks": ["Plane-wave PAW DFT. rev-vdW-DF2 made the structures and vibrations, from starts that learned potentials proposed, and r²SCAN+rVV10, optB88-vdW and RPBE are single points on those structures. optB88-vdW is close kin to rev-vdW-DF2, so their agreement shows little, and RPBE has no dispersion, so it binds large fragments too weakly. A star marks what is adsorbed. Each fragment is alone in its cell on a clean face, where a film that grows is crowded and rough. Energies are electronic, with no zero-point energy unless they say so. Against 15 barriers of small molecules on Ru, Rh, Ir and NiAl, derived from measurements (three are those of functionals that match molecular beams, one of them RPBE), the mean absolute error was 0.41 eV (46% of the mean size) in rev-vdW-DF2, 0.50 (55%) in r²SCAN+rVV10, 0.35 (39%) in optB88-vdW and 0.16 (18%) in RPBE. On average rev-vdW-DF2 put the 7 from the gas 0.56 eV (77%) too low, the 5 splittings on the surface 0.29 eV (31%) too low and the 3 recombinations 0.28 eV (22%) too high. In rev-vdW-DF2, 29 differences between them of over 0.2 eV (0.87 on average) were 58% off, and 86% had the right sign. So rev-vdW-DF2 missed our pass mark (0.2 eV and 25%, with differences under 50% off and 85% right in sign). RPBE met it. Trends between faces are barely tested. No measured case had a halogen, a precursor or a large ligand, or was on Mo or a silicide."], "members": [{"member": "Ir(100)", "rev-vdW-DF2": 0.53, "r²SCAN+rVV10": 0.5, "optB88-vdW": 0.54, "RPBE": 0.96}, {"member": "Ir(111)", "rev-vdW-DF2": 1.22, "r²SCAN+rVV10": 1.29, "optB88-vdW": 1.22, "RPBE": 1.59}, {"member": "Ir(211)", "rev-vdW-DF2": 1.19, "r²SCAN+rVV10": 1.21, "optB88-vdW": 1.2, "RPBE": 1.53}, {"member": "Rh(100)", "rev-vdW-DF2": 0.74, "r²SCAN+rVV10": 0.71, "optB88-vdW": 0.75, "RPBE": 1.19}, {"member": "Rh(211)", "rev-vdW-DF2": 1.26, "r²SCAN+rVV10": 1.16, "optB88-vdW": 1.28, "RPBE": 1.98}, {"member": "Ru(0001)", "rev-vdW-DF2": 0.72, "r²SCAN+rVV10": 0.7, "optB88-vdW": 0.75, "RPBE": 1.11}], "agreement": {"margin": 0.05, "all methods but RPBE": {"on_each_member's_sign": {"agree": 6, "disagree": 0}, "on_each_pair's_order": {"agree": 11, "disagree": 1, "too_close_to_tell": 3}}, "all methods": {"on_each_member's_sign": {"agree": 6, "disagree": 0}, "on_each_pair's_order": {"agree": 11, "disagree": 1, "too_close_to_tell": 3}}, "r²SCAN+rVV10 against rev-vdW-DF2": {"on_each_member's_sign": {"agree": 6, "disagree": 0}, "on_each_pair's_order": {"agree": 11, "disagree": 0, "too_close_to_tell": 4}, "mean_difference": -0.015, "mean_absolute_difference_as_percent_of_the_mean_size": 4.8, "mean_absolute_difference_in_changes_between_members_as_percent_of_their_mean_size": 18.0}, "optB88-vdW against rev-vdW-DF2": {"on_each_member's_sign": {"agree": 6, "disagree": 0}, "on_each_pair's_order": {"agree": 12, "disagree": 0, "too_close_to_tell": 3}, "mean_difference": 0.0133, "mean_absolute_difference_as_percent_of_the_mean_size": 1.4, "mean_absolute_difference_in_changes_between_members_as_percent_of_their_mean_size": 3.2}, "RPBE against rev-vdW-DF2": {"on_each_member's_sign": {"agree": 6, "disagree": 0}, "on_each_pair's_order": {"agree": 12, "disagree": 0, "too_close_to_tell": 3}, "mean_difference": 0.45, "mean_absolute_difference_as_percent_of_the_mean_size": 47.7, "mean_absolute_difference_in_changes_between_members_as_percent_of_their_mean_size": 38.9}}}]}